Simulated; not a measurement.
{"formula": "ZrCu4ZnAl2", "space_group": "R-3m", "property": "plasma frequency and Fermi velocity", "method": {"name": "r²SCAN", "program": "The DFT code and BoltzTraP2 26.3.1", "known_error": "In our tests on 28 metals, its plasma frequencies missed the measured ones by 13% in the median and were mostly too high, most of all in the magnets Fe and FeSn, at 1.7 and 2.6 times the measured."}, "notes": ["BoltzTraP2 interpolated the bands from 512 irreducible k-points. The sums over the Fermi surface are at 300 K, without spin–orbit coupling. The plasma frequency is Drude's, unscreened. All electrons are taken to have one mean free path λ, which isn't calculated. Correlations that make electrons heavier are left out."], "structure": {"cell": {"a": 4.134, "c": 22.791}, "sites": [["Zr", "3a", 0, 0, 0], ["Cu", "6c", 0, 0, 0.1287], ["Cu", "6c", 0, 0, 0.3932], ["Zn", "3b", 0, 0, 0.5], ["Al", "6c", 0, 0, 0.248]], "relaxed_in": "r²SCAN", "starting_structure": "a calculated one from the Alexandria database"}, "values": {"plasma_frequency_eV": 5.03, "rms_fermi_velocity_1e5_m_per_s": 6.09, "resistivity_times_mean_free_path_1e-16_ohm_m2": 12.8, "lowest_plasma_frequency_eV": 4.8, "highest_plasma_frequency_eV": 5.47, "resistivity_times_mean_free_path_along_best_axis_1e-16_ohm_m2": 10.4, "resistivity_times_mean_free_path_along_worst_axis_1e-16_ohm_m2": 14.6}, "ground_state": {"method": "r²SCAN", "program": "dft", "energy_above_hull_meV_per_atom": 73, "magnetic_order": "none"}, "notes_on_the_results": {"notes": ["The plasma frequency is 4.80 eV in the ab plane and 5.47 along c, with a root mean square of 5.03. On their own k-mesh, these sums have 0.37 states per eV and atom at the Fermi level.", "The resistivity times λ is 14.6 × 10⁻¹⁶ Ω m² in the ab plane and 10.4 along c, with a harmonic mean of 12.8."]}, "run_times": {"this_property": ["r²SCAN single point with band energies (8 atoms, 400 k-points, bands at 80 k-points): 18 s on 4 vCPUs (Intel Xeon).", "r²SCAN single point with band energies, 4 runs (8 atoms, 400 k-points): from 6 s (bands at 320 k-points) to 19 s (bands at 512 k-points) on 16 vCPUs, summing to 43 s.", "BoltzTraP2, band interpolation and Boltzmann transport, 3 runs (8 atoms, 7 bands): from 8 s (80 irreducible k-points) to 10 s (512 irreducible k-points) on 4 vCPUs (Intel Xeon), summing to 28 s.", "Together these used 15 vCPU-minutes."]}}